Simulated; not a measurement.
{"formula": "Fe6Ni5Pt", "space_group": "Cmmm", "property": "orbital make-up of the electronic states", "method": {"name": "r²SCAN, with Löwdin's projections of the states", "program": "our DFT code", "known_error": "In our tests on 61 crystals, our DFT code and VASP agreed within 0.05 eV on a centre and 1 point on a share nine times in ten, but another choice of orbitals often changes a share by 10 to 60% of itself, and typically moves a centre by 0.1 eV, or by 0.3 for an early metal's d and 0.7 for a metal's p."}, "notes": ["Our DFT code projects the states on free atoms' orbitals, made orthogonal by Löwdin's method, and our own script averages over energy, so counts and shares are approximate.", "A shell's centre is the mean energy of the middle 80% of its filled states, over all its element's atoms, and its marks are the means around their 10% and 90% points. Its count includes its share of the bonds, so a formally empty shell has one too.", "Energies are from the Fermi level, and states are counted down to −12 eV. A shell may have gaps between its marks, so its centre is a mean and needn't be a level. Weight in a distant band can pull a mark far out, and the centre too.", "Densities of states are of both spins, and are converged to about 5%, except beside narrow peaks and in dips. Those at the Fermi level are averaged over about 0.1 eV, so beside a steep edge they take in its tail.", "The rest of the states lies in shells that aren't named, such as most elements' outer s, or in no orbital, as between the atoms. Most metals' empty p shells aren't projected on, so their neighbours' counts and shares take in part of that weight.", "These states are calculated without spin–orbit coupling, which would split Pt 5d.", "The remaining notes are on the crystal's structure and ground state.", "r²SCAN puts the magnetic metals Cr, Fe and Co too low in energy beside many of their compounds, so one that has been made can seem unstable, most of all where that element is among its competing phases.", "r²SCAN can give a metal moments that are too large, or that the real one lacks, and can choose the wrong order."], "values": {"filled_shells": {"Fe 3d": {"electrons_per_atom": 6.7, "centre_eV": -3.01, "lower_mark_eV": -5.1, "upper_mark_eV": -0.9}, "Ni 3d": {"electrons_per_atom": 8.8, "centre_eV": -2.28, "lower_mark_eV": -4.2, "upper_mark_eV": -1.0}, "Pt 5d": {"electrons_per_atom": 9.0, "centre_eV": -4.12, "lower_mark_eV": -5.9, "upper_mark_eV": -1.3}}, "states_at_the_fermi_level_per_eV_per_atom": 0.61, "mean_states_per_eV_per_atom_in_ranges_from_the_fermi_level": {"−1.5 to 0 eV": 1.32, "−0.3 to 0 eV": 0.71, "0 to 0.3 eV": 0.52, "0 to 1.5 eV": 0.72}, "shares_at_the_fermi_level_percent": {"Fe 3d": 52, "Ni 3d": 27, "Pt 5d": 3, "the rest": 18}, "states_at_the_fermi_level_per_eV_per_atom_of_its_element": {"Fe 3d": 0.64, "Ni 3d": 0.39, "Pt 5d": 0.22}}, "structure": {"cell": {"a": 3.6, "b": 10.798, "c": 7.189}, "sites": [["Fe", "4k", 0, 0, 0.2392], ["Fe", "8n", 0, 0.3304, 0.2445], ["Ni", "2b", 0.5, 0, 0], ["Ni", "4i", 0, 0.1669, 0], ["Ni", "4j", 0, 0.171, 0.5], ["Pt", "2c", 0.5, 0, 0.5]], "relaxed_in": "r²SCAN", "starting_structure": "a calculated one from the Alexandria database"}, "ground_state": {"method": "r²SCAN", "program": "our DFT code", "energy_above_hull_meV_per_atom": 8, "magnetic_order": "ferromagnetic"}, "notes_on_the_results": {"notes": ["Within 1.5 eV of the Fermi level the density of states, per eV and atom and averaged over about 0.1 eV, is highest (2.82) at −1.45 eV. Within 1.5 eV of the Fermi level it is lowest (0.41) at +0.55 eV."]}, "run_times": {"this_property": ["Our DFT code, r²SCAN single point with density of states (12 atoms, 500 k-points, 3,249-point k-mesh for the density of states, spin-polarised): 1.7 min on 16 vCPUs (AMD EPYC)."]}}